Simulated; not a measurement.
{"formula": "NaYZn2F8", "space_group": "I422", "property": "band gap", "method": {"name": "HSE06, without phonons or spin–orbit coupling, but for the values that name the coupling", "program": "dft"}, "notes": ["Coordinates of k are in the reciprocal axes of the conventional cell."], "values": {"band_gap_eV": 7.11, "gap_type": "indirect", "valence_top_at": "zone-boundary point k = (0.5, 0.5, 0)", "conduction_bottom_at": "Γ", "least_direct_gap_eV": 7.39, "least_direct_gap_at": "Γ", "band_gap_with_spin_orbit_eV": 7.11}, "structure": {"cell": {"a": 5.319, "c": 10.403}, "sites": [["Na", "2a", 0, 0, 0], ["Y", "2b", 0, 0, 0.5], ["Zn", "4d", 0, 0.5, 0.25], ["F", "16k", 0.1838, 0.2987, 0.6238]], "relaxed_in": "r²SCAN", "starting_structure": "a calculated one, made by putting other elements into a structure from the Materials Project or the Crystallography Open Database and relaxing it with the learned potential PET-OMat"}, "ground_state": {"method": "r²SCAN", "program": "dft", "energy_above_hull_meV_per_atom": 52, "band_gap_eV": 5.36, "magnetic_order": "none"}, "notes_on_the_results": {"notes": ["Spin–orbit coupling doesn't change the gap in r²SCAN on this structure, and so is taken not to change HSE06's."], "on_the_method": {"known_error": "In our tests on 19 halides to which it gave over 6 eV, HSE06 was 2 eV narrower than the measured gap on average."}}, "run_times": {"this_property": ["HSE06 single point with band energies (12 atoms, 32 k-points, bands at 2 k-points): 32 s on 16 vCPUs (AMD EPYC).", "r²SCAN+SOC single point with band energies (12 atoms, 75 k-points, with a search for the band edges over many further k-points): 27 s on 16 vCPUs (Intel Xeon).", "Together these used 16 vCPU-minutes.", "Of these, the runs added for a study of the band edges with spin–orbit coupling (methods run: r²SCAN+SOC) used 7.2 vCPU-minutes.", "A calculation may also rest on runs that weren't added for it."]}}